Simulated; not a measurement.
{"material": "amorphous Al₅₃Y₄₇ oxynitride with 35% N", "nominal_atomic_percent": {"Al": 23.28, "N": 19.63, "O": 36.45, "Y": 20.64}, "how_its_cells_were_made": "The learned potential PET-MAD-S 1.6 cooled 6 melts of about 99 atoms (starting temperature 3500 to 3900 K) at 78 to 86 K/ps, with its pressure corrected to DFT's, to 45% of their starting temperature, and then to 300 K in a few ps. VASP, in r²SCAN+rVV10 without spin, then relaxed each glass's atoms and volume at 0 K. Springs kept the hot anions from pairing. So fast a quench leaves more disorder than a real glass has, and the composition may really crystallise or unmix.", "cell": "Number 5 of 6. One cell's values scatter about the glass's.", "atoms_in_the_cell": {"Al": 23, "N": 19, "O": 36, "Y": 20}, "structure": {"method": "A learned potential's quench, last relaxed in r²SCAN+rVV10 by our DFT code.", "cubic_cell_side_angstrom": 10.896, "positions_angstrom": {"Al": [[8.58, 4.78, 2.91], [8.28, 6.56, 8.34], [5.46, 1.23, 10.51], [4.65, 10.22, 6.77], [10.43, 10.34, 5.55], [0.75, 7.24, 9.39], [3.18, 6.04, 4.04], [7.3, 6.46, 0.39], [9.87, 1.41, 9.76], [5.74, 5.62, 2.94], [3.51, 2.73, 4.25], [5.75, 5.25, 8.46], [9.23, 7.07, 5.56], [6.22, 2.6, 2.46], [9.43, 4.43, 5.95], [9.67, 9.06, 7.58], [2.55, 0.18, 5.71], [3.92, 7.58, 8.53], [4.62, 5.93, 0.05], [0.73, 0.98, 3.72], [10.8, 2.82, 1.59], [1.63, 6.16, 1.37], [8.83, 2.17, 4.12]], "N": [[8.12, 8.39, 8.21], [7.35, 5.55, 9.66], [0.78, 4.5, 1.36], [8.22, 3.13, 5.65], [2.32, 3.23, 8.07], [6.64, 2.15, 0.68], [10.06, 0.98, 4.69], [1.98, 7.09, 2.94], [3.69, 9.69, 5.3], [8.69, 6.07, 1.57], [9.73, 3.34, 3.0], [0.97, 1.39, 1.95], [2.07, 1.71, 4.88], [10.35, 8.46, 5.89], [4.55, 1.91, 2.94], [5.73, 6.44, 1.38], [5.0, 8.82, 7.81], [4.96, 6.26, 4.42], [6.81, 4.22, 3.22]], "O": [[2.2, 10.0, 0.12], [0.03, 8.98, 8.9], [5.65, 10.49, 0.21], [0.96, 10.05, 3.97], [2.18, 7.79, 8.41], [0.72, 7.41, 0.34], [9.73, 9.32, 1.82], [9.24, 5.89, 6.93], [4.79, 4.53, 9.88], [9.83, 6.76, 9.43], [9.5, 5.63, 4.43], [2.06, 6.22, 5.42], [9.8, 2.8, 0.05], [0.24, 4.04, 6.07], [2.88, 4.31, 3.72], [4.18, 5.99, 7.79], [9.38, 10.72, 7.05], [7.75, 7.65, 4.81], [6.57, 9.52, 2.66], [3.8, 1.81, 10.35], [3.41, 0.44, 7.4], [6.19, 1.07, 8.87], [4.6, 7.54, 10.16], [1.11, 5.46, 9.36], [3.04, 5.61, 0.56], [7.41, 8.29, 0.27], [8.91, 0.03, 10.38], [3.64, 9.95, 2.42], [7.4, 1.39, 3.27], [6.69, 6.07, 7.11], [8.97, 2.31, 8.52], [1.09, 10.55, 6.57], [4.55, 2.99, 5.69], [6.2, 3.6, 7.83], [6.08, 0.08, 6.06], [0.55, 1.1, 9.1]], "Y": [[1.85, 10.29, 8.91], [5.88, 7.68, 5.95], [8.23, 8.07, 2.71], [4.3, 2.4, 7.82], [3.05, 0.88, 1.38], [0.66, 2.06, 6.99], [6.25, 4.3, 5.6], [10.07, 5.13, 10.83], [9.51, 8.75, 10.59], [2.47, 3.8, 10.28], [6.55, 9.47, 9.22], [1.71, 8.35, 5.19], [1.98, 5.23, 7.35], [7.77, 1.3, 6.95], [7.39, 3.22, 9.75], [5.23, 10.84, 3.89], [0.69, 4.62, 3.82], [4.95, 8.7, 1.27], [7.73, 0.21, 1.39], [1.23, 9.15, 1.92]]}}, "density": {"method": "The volume that VASP's r²SCAN+rVV10 gave after the learned potential's quench.", "known_error": "It was 4% from the measured density (root mean square) in 45 oxide glasses and dense films.", "g_per_cm3": 4.16}, "thermal_conductivity": {"method": "Calculated by the harmonic theory of Allen and Feldman, in r²SCAN+rVV10 without spin, by our plane-wave PAW DFT code. That relaxed the cell's atoms again at its volume, to 0.003 eV/Å, and found its force constants by perturbation theory, at 500 eV and Γ. They were interpolated to 4×4×4 wavevectors, with the long-ranged forces of the Born charges. A mode's diffusivity sums its couplings to the others by the heat flux, and we gave that sum's delta function a Gaussian's standard deviation of 1.3 meV, which is four spacings of the lower half of the modes. The modes have Bose–Einstein statistics, and the structure is frozen at every temperature. Anharmonicity, the long free paths of sound waves, any electrons' heat and a film's interfaces are left out.", "known_error": "It usually reads low, and it failed its check on films. For about 55 bulk oxide glasses at room temperature, it gave a median 0.8 of the measured value, and 0.65 to 1.1 for eight in ten. About a quarter of those were measured as diffusivities, which we multiplied by our own heat capacities. For 19 oxide and nitride films the median was 0.8 too, but that range was 0.5 to 1.6, and it predicted the changes between one laboratory's films no better than assuming none. In–Zn and In–Ga–Zn oxides read 0.45 to 0.75, and no oxide of Hf or Zr could be checked. Other temperatures are nearly unchecked, and the cold values can be much lower still, as Si₃N₄'s was at 100 K.", "cautions": ["Some of these results are doubtful; see the notes after them."], "at_300_k_w_per_m_k": 0.938, "along_x_y_and_z_at_300_k_w_per_m_k": [0.977, 0.903, 0.934], "by_temperature_w_per_m_k": {"100 K": 0.441, "150 K": 0.628, "200 K": 0.766, "250 K": 0.866, "300 K": 0.938, "400 K": 1.03, "500 K": 1.08, "600 K": 1.11}, "notes_on_the_results": {"cautions": ["In this cell, some interpolated modes away from Γ are imaginary, and are left out."]}}, "dielectric_response": {"method": "Perturbation theory in r²SCAN+rVV10 by our DFT code, on a shifted 2×2×2 mesh, with the ions' part from the harmonic modes at Γ. One soft mode can dominate that part in a cell.", "known_error": "These weren't themselves checked against measurements. In 356 oxide cells both constants were a median 2% above those of a method in VASP, whose static constant erred by about 25% against measured oxides. That one was 1.6 to 1.8 times too high for five of nine films with much La or Zr, and only 0.4 to 0.6 of the four highest measured constants, those of Nb₂O₅, SrTa₂O₆, LaLuO₃ and a bismuth borate.", "electronic_dielectric_constant": 4.03, "static_dielectric_constant": 15.8, "mean_born_charges_e": {"Al": 2.53, "N": -2.58, "O": -2.27, "Y": 3.62}}, "run_times": ["r²SCAN+rVV10 relaxation, perturbation theory with a field and Allen–Feldman sums in our DFT code (98 atoms): 408 s on 16 vCPUs (AMD EPYC)."]}